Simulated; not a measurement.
{"formula": "AgGe2AsSe6", "space_group": "C2/c", "property": "band gap", "method": {"name": "HSE06, without phonons or spin–orbit coupling, but for the values that name the coupling", "program": "dft", "known_error": "In our tests on 80 compounds of Cu or Ag, HSE06 missed the measured gap by 0.35 eV on average, and was usually too narrow."}, "notes": ["HSE06's band edges were sought on its k-mesh, at points where the ground state's bands lie at or near their edges, and where its own levels pointed to a narrower gap. So a place that symmetry doesn't fix is usually taken from those bands, and is only rough.", "Coordinates of k are in the reciprocal axes of the conventional cell."], "structure": {"cell": {"a": 13.28, "b": 11.131, "c": 7.189, "beta": 109.12}, "sites": [["Ag", "4e", 0, 0.2207, 0.25], ["Ge", "8f", 0.2155, 0.4075, 0.1955], ["As", "4e", 0, 0.766, 0.25], ["Se", "8f", 0.0993, 0.0923, 0.6166], ["Se", "8f", 0.1343, 0.4442, 0.448], ["Se", "8f", 0.1524, 0.2099, 0.1102]], "relaxed_in": "r²SCAN+rVV10", "starting_structure": "a calculated one from the Alexandria database"}, "values": {"band_gap_eV": 1.48, "gap_type": "indirect", "valence_top_at": "near k = (0, 0.8, 0)", "conduction_bottom_at": "near k = (0.09, 0, 0.03)", "least_direct_gap_eV": 1.63, "least_direct_gap_at": "near k = (0.83, 0, 0)", "band_gap_with_spin_orbit_eV": 1.47}, "ground_state": {"method": "r²SCAN+rVV10", "program": "dft", "energy_above_hull_meV_per_atom": 71, "band_gap_eV": 0.97, "magnetic_order": "none"}, "notes_on_the_results": {"notes": ["The gap with spin–orbit coupling is HSE06's, less the 0.01 eV that the coupling takes from the gap in r²SCAN on this structure."]}, "run_times": {"this_property": ["HSE06 single point with band energies (20 atoms, 36 k-points, bands at 7 k-points): 5.3 min on 32 vCPUs (Intel Xeon).", "r²SCAN single point (20 atoms, 24 k-points): 31 s on 4 vCPUs (Intel Xeon).", "r²SCAN single point (20 atoms, 90 k-points): 27 s on 16 vCPUs (Intel Xeon).", "r²SCAN single point with band energies, 3 runs (20 atoms, 48 k-points): from 22 s (bands at 60 k-points) to 34 s (bands at 79 k-points) on 16 vCPUs, summing to 81 s.", "r²SCAN+SOC single point with band energies (20 atoms, 32 k-points, with a search for the band edges): 41 min on 16 vCPUs (AMD EPYC).", "Together these used 14 vCPU-hours.", "Of these, the runs added for a study of the band edges with spin–orbit coupling used 12 vCPU-hours."]}}